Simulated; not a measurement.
{"formula": "C12H12Ho2N2O16", "space_group": "P-1", "property": "band gap", "method": {"name": "HSE06, without phonons or spin–orbit coupling", "program": "our DFT code"}, "notes": ["Real 4f levels can lie within the gap, and absorb light below it.", "Coordinates of k are in the reciprocal axes of the conventional cell.", "The remaining notes are on the crystal's structure and ground state.", "Ho is calculated as trivalent, with its 4f electrons held in the core, so their moment and levels are left out. Its PAW file is pslibrary's, regenerated with an added f projector that was set by agreement with VASP."], "values": {"band_gap_eV": 4.87, "gap_type": "direct", "valence_top_at": "Γ", "conduction_bottom_at": "Γ", "least_direct_gap_eV": 4.87}, "structure": {"cell": {"a": 6.594, "b": 7.737, "c": 9.092, "alpha": 95.58, "beta": 111.93, "gamma": 94.37}, "sites": [["N", "2i", 0.0686, 0.376, 0.4104], ["H", "2i", 0.0164, 0.8244, 0.7823], ["H", "2i", 0.0385, 0.778, 0.4505], ["H", "2i", 0.0665, 0.4348, 0.9071], ["H", "2i", 0.1057, 0.2384, 0.8862], ["H", "2i", 0.2444, 0.2954, 0.2736], ["H", "2i", 0.2472, 0.7386, 0.6288], ["Ho", "2i", 0.3799, 0.7657, 0.2153], ["C", "2i", 0.0971, 0.6784, 0.5286], ["C", "2i", 0.1285, 0.2375, 0.3203], ["C", "2i", 0.1632, 0.5394, 0.4349], ["C", "2i", 0.2384, 0.0997, 0.4216], ["C", "2i", 0.3893, 0.0367, 0.9833], ["C", "2i", 0.4168, 0.5301, 0.9243], ["O", "2i", -0.0027, 0.6838, 0.0967], ["O", "2i", 0.2437, 0.956, 0.3485], ["O", "2i", 0.2796, 0.9904, 0.0616], ["O", "2i", 0.3044, 0.5832, 0.3802], ["O", "2i", 0.2825, 0.6267, 0.9465], ["O", "2i", 0.3147, 0.1365, 0.5713], ["O", "2i", 0.3372, 0.1387, 0.8788], ["O", "2i", 0.425, 0.4757, 0.7931]], "relaxed_in": "r²SCAN+rVV10", "starting_structure": "a measured one from the Crystallography Open Database"}, "ground_state": {"method": "r²SCAN+rVV10", "program": "our DFT code", "energy_above_hull_meV_per_atom": 121, "band_gap_eV": 3.66, "magnetic_order_without_4f_moments": "none"}, "notes_on_the_results": {"notes": ["The valence bands are as high at the zone-boundary point k = (0, 0, 0.5), to within 0.01 eV."], "on_the_method": {"known_error": "In our tests on crystals other than halides to which it gave 4 to 6 eV, HSE06 missed 14 measured band gaps by 0.4 eV on average, nearly always too narrow, and 28 edges of absorption by as much, either way."}}, "run_times": {"this_property": ["Our DFT code, HSE06 single point with band energies (44 atoms, 12 k-points, bands at 6 k-points): 4.1 min on 16 vCPUs (AMD EPYC)."]}}